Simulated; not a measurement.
{"formula": "Ca2NiTeO6", "space_group": "P2_1/c", "property": "electronic permittivity and Born charges", "method": {"name": "HSE06 perturbation theory, with the ions held, on the structure from r²SCAN+U (U = 2.4 eV on Ni), in its magnetic order and averaged over that order's domains", "program": "dft", "known_error": "In our tests of HSE06 on 15 magnetic insulators, beside four in which it gave no value or didn't finish, the electronic permittivity was typically 6% from the measured one, and no crystal's mean error was much over 10%, except in two compounds of Eu, whose values were 20 and 51% too high."}, "notes": ["The indices and the reflectance, at normal incidence, hold well below the gap and above the vibrations, and the polarisability is by Clausius and Mossotti's relation. A single permittivity is a mean over directions, and the single index and the reflectance follow from the mean electronic permittivity. The principal indices are listed lowest first, and the birefringence is their spread.", "Tensors have x along a and y in the plane of a and b, and a Born tensor is that of the atom at its site's listed position, with a row for each direction of the field. An element's sites are numbered in the structure's order.", "The structure's stability wasn't tested in HSE06.", "The values leave out spin–orbit coupling.", "The remaining notes are on the crystal's structure and ground state.", "In our tests on oxides of divalent Mn or Ni, the gap in r²SCAN with a U was mostly too narrow, by up to 1.8 eV.", "r²SCAN+U can choose the wrong magnetic order, or give one to a crystal that really has none."], "structure": {"cell": {"a": 5.419, "b": 5.567, "c": 9.386, "beta": 124.83}, "sites": [["Ca", "4e", 0.2349, 0.0532, 0.7483], ["Ni", "2a", 0, 0, 0], ["Te", "2d", 0.5, 0, 0.5], ["O", "4e", 0.1667, 0.1936, 0.4546], ["O", "4e", 0.2595, 0.7154, 0.4491], ["O", "4e", 0.353, 0.0306, 0.2595]], "relaxed_in": "r²SCAN+U (U = 2.4 eV on Ni)", "starting_structure": "a calculated one from the Alexandria database"}, "values": {"electronic_permittivity": 3.76, "refractive_index": 1.94, "principal_refractive_indices": [1.931, 1.942, 1.943], "birefringence": 0.011, "reflectance_below_the_gap": 0.102, "electronic_polarisability_Å3_per_formula_unit": 13.3, "electronic_permittivity_tensor": [[3.76, 0, 0.02], [0, 3.77, 0], [0.02, 0, 3.74]], "born_charges_e": [{"site": "Ca", "mean": 2.44, "tensor": [[2.48, 0.1, 0.06], [0.15, 2.45, 0.02], [-0.03, 0.08, 2.41]]}, {"site": "Ni", "mean": 2.37, "tensor": [[2.33, 0.15, -0.19], [-0.13, 2.41, 0.04], [0.2, 0.09, 2.35]]}, {"site": "Te", "mean": 5.08, "tensor": [[5.08, 0.26, 0.38], [-0.17, 5.1, -0.04], [-0.25, -0.1, 5.06]]}, {"site": "O1", "mean": -2.05, "tensor": [[-2.3, 0.48, -0.09], [0.55, -2.17, 0.04], [-0.04, 0, -1.69]]}, {"site": "O2", "mean": -2.06, "tensor": [[-2.09, -0.56, -0.16], [-0.51, -2.42, -0.2], [-0.08, -0.15, -1.69]]}, {"site": "O3", "mean": -2.05, "tensor": [[-1.8, 0.06, 0.1], [0.13, -1.62, 0.07], [0.18, 0.09, -2.74]]}]}, "ground_state": {"method": "r²SCAN+U", "program": "dft", "energy_above_hull_meV_per_atom": 0, "magnetic_order": "antiferromagnetic"}, "run_times": {"this_property": ["HSE06 single point (40 atoms, 8 k-points, spin-polarised): 2.2 min on 16 vCPUs (Intel Xeon).", "HSE06 DFPT permittivity and Born charges with their ground state (40 atoms, 8 k-points, further k-points of its own for the field's response, spin-polarised): 25 min on 32 vCPUs (Intel Xeon).", "Together these used 14 vCPU-hours."]}}